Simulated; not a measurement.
{"fragment": "Ti(C6H6)", "formula": "TiC6H6", "covered_by": "Si*, 32 in the cell, or 17.6 a nm²", "abbreviations": {"C6H6": "benzene, C6H6"}, "face": "C54-TiSi₂(111)", "about": "Part of a network of reactions for the thermal atomic layer deposition of TiSi2 on itself. The slab was cut from the crystal at rev-vdW-DF2's lattice (a = 4.805, b = 8.267, c = 8.541 Å), and is 6.9 Å thick, with its lowest 42% of atoms held and Si outermost. In rev-vdW-DF2 it had the lowest surface energy of 26 endings of 9 low-index faces that aren't polar, each in its smallest cell, at chemical potentials midway between those of the film's equilibria with its two neighbouring solids. In rev-vdW-DF2's tests of this slab with Cl, CO and an adatom, a finer k-mesh than the energies' moved an energy of adsorption by up to 0.01 eV (1.1%), a wider cell (where the site was the same) by 0.006 eV (0.5%), and more held layers by 0.04 eV (3.5%), where the percentages are of those energies' mean size. The film is taken to be this form of the crystal, though it may grow in another, or be amorphous.", "method": "Plane-wave PAW DFT in our DFT code. rev-vdW-DF2 made the structures and vibrations, from starts that learned potentials proposed, and r²SCAN+rVV10, optB88-vdW and RPBE are single points on those structures. optB88-vdW is close kin to rev-vdW-DF2, so their agreement shows little. RPBE has no dispersion, so it binds large fragments too weakly, to the slab and to each other. A star marks what is adsorbed. Energies are electronic, with no zero-point energy unless they say so. PET-MAD ran with D3 dispersion. The slab is Ti32Si64, with its lowest 40 atoms held, in a cell of 1.82 nm² by 25 Å, with a dipole correction. Its k-mesh is 2×2 shifted for structures and 2×2 shifted for energies, which are extrapolated from a Gaussian smearing of 0.2 eV. Each energy had a search for lower electronic states. rev-vdW-DF2's also tested for a magnet, and the other methods have spin only where it found one. In a bond or a structure the slab's atoms are marked (s) and the layer's (l), and z is from the slab's highest atom under the layer alone. Atoms count as bonded within 1.22 times the sum of their covalent radii plus 0.1 Å, and hollows of different stacking aren't told apart. Wavenumbers are with the slab held still, so by the reduced mass the stretch of a bond to one of its atoms is too low, by up to about half where that atom is much the lighter. The layer is held still too, so the stretch of a heavy atom's bond to one of its light atoms can be several times too low. The layer serves as the surface. Its atoms stay near their places in the lowest arrangement found in which all touch the slab, and none of the slab's moves by over about 1.8 Å. Each energy is taken against that layer alone. Whatever the equation names is added to the whole layer. Whether such a layer would form, or last at a process's temperature, isn't tested here.", "the_layer_alone_in_rev-vdW-DF2": {"copies_by_their_bonds": {"Si to 2 Si and 1 Ti": 10, "Si to 1 Si": 8, "Si to 4 Si and 2 Ti": 8, "Si to 3 Si and 1 Ti": 6}, "contacts_of_bonding_length_between_copies": {"Si–Si": 56}, "it_rebuilds_the_face": "It moves atoms of the slab by up to about 1.1 Å."}, "known_errors": ["Against 9 binding energies of H, O and small molecules on Ru, Rh and Ir, derived from measurements, the mean absolute error was 0.33 eV (29% of the mean size) in rev-vdW-DF2, 0.49 (43%) in r²SCAN+rVV10, 0.33 (29%) in optB88-vdW and 0.29 (25%) in RPBE. In rev-vdW-DF2, all of them were too strong. RPBE's error is mostly that of NH₃ and two alkanes, which it binds too weakly or not at all. In rev-vdW-DF2, 7 differences between them of over 0.2 eV (0.61 on average) were 25% off, and 100% had the right sign. So rev-vdW-DF2 missed our pass mark (0.2 eV and 25%, with differences under 50% off and 85% right in sign). Trends between faces are barely tested. No measured case had a halogen, a precursor or a large ligand, or was on Mo or a compound.", "In all 26 whole reactions that were checked against tabulated enthalpies (of metal halides, carbonyls and RuO₄), all four methods put the way from the gaseous precursor to the film too far uphill, by a mean 1.6 to 1.9 eV a molecule (47% to 57% of the mean size). Their spread doesn't show this error, and how it's shared among the steps is unknown.", "That check is of clean faces. Among spectators only two values were checked, water's binding among O on Ru and CO's barrier to burning among O on Rh (with 0.44 of a layer, against the measured 0.5), and the mean absolute error was 0.18 eV (20% of the mean size) in rev-vdW-DF2, 0.33 (37%) in r²SCAN+rVV10, 0.18 (21%) in optB88-vdW and 0.27 (30%) in RPBE. These are too few for a pass.", "A lower arrangement may exist. A fragment that is no step's reactant has seldom had such a start.", "Of 161 random states and tops on covered faces, a search twice as long from another seed found one lower by over 0.1 eV for 29 (18%), by 1.12 eV at most, and only a higher one for 25. It found one for 1 of the 2 that had none.", "In 14 random cases with no spin in the narrower cells, VASP's r²SCAN+rVV10 gave the saddles' heights over their two ends within 0.008 eV of this program's on average (1.0% of their mean size), and 0.04 eV at worst."], "search": "The learned potential PET-MAD relaxed 112 starts, and then 96 changes to the lowest. Another learned potential relaxed the lowest again, with more starts. DFT relaxed 4 of the proposed structures.", "reaction": "Ti(solid) + 6 CH4(g) → Ti(C6H6)* + 9 H2(g)", "its_energy_eV": {"covered": {"rev-vdW-DF2": 4.27, "r²SCAN+rVV10": 4.77, "optB88-vdW": 3.96, "RPBE": 6.09, "range": "2.13 eV, 45% of their mean size (0.81 eV without RPBE)", "signs": "agree"}, "clean": {"rev-vdW-DF2": 4.16, "r²SCAN+rVV10": 4.91, "optB88-vdW": 4.1, "RPBE": 5.8}}, "rise_from_the_clean_face_eV": {"rev-vdW-DF2": 0.11, "r²SCAN+rVV10": -0.14, "optB88-vdW": -0.15, "RPBE": 0.29, "range": "0.44 eV, 255% of their mean size (0.26 eV without RPBE)", "signs": "differ"}, "in_rev-vdW-DF2": {"bonded": "Ti to 5 Si", "bonded_on_the_clean_face": "Ti to 4 Si and 1 Ti", "bonds_to_the_slab_Å": {"Ti1–Si(l)": [2.49, 2.52, 2.62, 2.63], "Ti1–Si(s)": [3.0]}, "own_bonds_Å": {"Ti1–C2": 2.38, "Ti1–C4": 2.4, "C2–C4": 1.41, "Ti1–C6": 2.4, "C4–C6": 1.42, "Ti1–C8": 2.4, "C6–C8": 1.41, "Ti1–C10": 2.41, "C8–C10": 1.42, "Ti1–C12": 2.38, "C2–C12": 1.42, "C10–C12": 1.41}, "bader_charge_e": 1.03, "bader_charges_e": {"Ti1": 1.25, "C2": -0.11, "C4": -0.09, "C6": -0.11, "C8": -0.1, "C10": -0.1, "C12": -0.11}, "work_function_eV": {"the_layer_alone": 4.96, "with_it": 4.14}, "wavenumbers_cm-1": "55 65 73 131 176 206 313 322 332 386 408 586 593 637 739 836 845 903 914 947 962 1001 1003 1006 1129 1137 1140 1319 1364 1430 1432 1485 1488 3088 3092 3097 3104 3115 3119", "structure_Å": "Ti1 0.00 0.00 2.98; C2 -0.85 -1.57 4.55; H3 -1.18 -2.58 4.32; C4 0.48 -1.33 4.92; H5 1.19 -2.16 4.97; C6 0.92 -0.01 5.20; H7 1.96 0.19 5.44; C8 0.00 1.06 5.14; H9 0.32 2.07 5.38; C10 -1.36 0.81 4.80; H11 -2.06 1.64 4.73; C12 -1.78 -0.50 4.49; H13 -2.81 -0.69 4.19; Si(s) 0.89 -0.06 0.12; Si(l) -1.37 -1.54 1.36; Si(l) 2.05 -1.11 2.10; Si(l) 0.20 2.55 2.37; Si(l) -1.36 0.94 1.09"}, "notes": ["Some of the clean face's values are from a cell of another width."], "doubts": ["Some of these results are doubtful; see the notes after them."], "notes_on_the_results": {"doubts": ["Ti(C6H6)* moves distant atoms of the slab or the layer by up to 1.22 Å, so its energy may include a change of the face itself.", "In rev-vdW-DF2 1 of 4 starts of Ti(C6H6)* didn't stay as they were. The lowest of those moved an atom of the surface by 1.6 Å, 0.58 eV below the given state, which may be short-lived.", "The layer itself may not last. In rev-vdW-DF2 a structure of it in which a copy rose out of contact with the slab lay 0.14 eV lower, and was set aside."]}, "run_times": ["a search for a fragment's layers with the learned potential PET-MAD (136 atoms): 6,369 s on 16 vCPUs (AMD EPYC).", "anneals by molecular dynamics, and relaxations with a learned potential, and not DFT (128 atoms): 75 s on one shared H100.", "relaxations with a learned potential, and not DFT, 2 runs (128 to 141 atoms): 3 to 28 s each on one shared H100.", "rev-vdW-DF2 relaxation of a slab in our DFT code, 9 runs (128 to 141 atoms): 92 to 539 s each on 16 vCPUs (AMD EPYC, Intel Xeon).", "rev-vdW-DF2 single point on a slab in our DFT code, with a search for lower electronic states, 4 runs (128 to 141 atoms): 32 to 307 s each on 16 vCPUs (AMD EPYC, Intel Xeon).", "a search for a fragment's poses with the learned potential PET-MAD (141 atoms): 938 s on 16 vCPUs (AMD EPYC).", "r²SCAN+rVV10 single point on a slab in our DFT code, with a search for lower electronic states, 2 runs (128 to 141 atoms): 125 to 199 s each on 16 vCPUs (AMD EPYC, Intel Xeon).", "optB88-vdW single point on a slab in our DFT code, with a search for lower electronic states, 2 runs (128 to 141 atoms): 36 to 78 s each on 16 vCPUs (AMD EPYC, Intel Xeon).", "RPBE single point on a slab in our DFT code, with a search for lower electronic states, 2 runs (128 to 141 atoms): 42 to 104 s each on 16 vCPUs (AMD EPYC, Intel Xeon).", "rev-vdW-DF2 force constants of an adsorbate by finite differences in our DFT code, 3 runs (141 atoms): 465 to 640 s each on 16 vCPUs (AMD EPYC)."]}